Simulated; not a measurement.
{"formula": "BaAu2O2", "space_group": "I4_1/amd", "property": "elastic stiffness", "method": {"name": "r²SCAN, from the stresses under small strains with the atoms relaxed, at 0 K", "program": "dft", "known_error": "In our tests of r²SCAN on semiconductors and insulators without moments, the bulk modulus was typically 6% from the measured one (167 crystals), and the shear modulus 4%, mostly too high (57)."}, "notes": ["The values leave out spin–orbit coupling.", "The remaining notes are on the crystal's structure and ground state.", "In our tests on compounds of Rh, Ir, Pd, Pt or Au with oxygen or a halogen, the gap in r²SCAN was typically 30 to 50% narrower than HSE06's, which may itself be too wide.", "With spin–orbit coupling a gap in r²SCAN is usually too narrow, so it needn't be nearer the real one than the gap without."], "caution": "Some of these results are doubtful; see the notes after them.", "structure": {"origin_choice": 2, "cell": {"a": 6.006, "c": 10.615}, "sites": [["Ba", "4a", 0, 0.75, 0.125], ["Au", "8d", 0, 0, 0.5], ["O", "8e", 0, 0.25, 0.121]], "relaxed_in": "r²SCAN", "starting_structure": "a calculated one from the Open Quantum Materials Database"}, "values": {"bulk_modulus_GPa": null, "shear_modulus_GPa": null, "young_modulus_GPa": null, "poisson_ratio": null, "elastically_stable": null, "elastic_constants_GPa": null, "density_g_per_cm3": 9.77}, "ground_state": {"method": "r²SCAN", "program": "dft", "energy_above_hull_meV_per_atom": 77, "magnetic_order": "none"}, "notes_on_the_results": {"notes": ["A strain of about 1% moves atoms by up to 0.17 Å, too far for the stresses to be taken as linear in it, so there are no reliable elastic constants. The crystal is very soft along that motion, or unstable. Atoms of the site O move furthest, one of them roughly along b, under the strain ε₁ = −0.7%, ε₂ = +0.8%, ε₄ = −1%, ε₅ = −1.1% (x along a and y in the plane of a and b).", "A linear fit to the stresses all the same gives, in GPa, C₁₁ = 72.3, C₁₂ = 45.1, C₁₃ = 67.5, C₃₃ = 162, C₄₄ = 9.7, C₆₆ = 13.5 (atoms relaxed under strains of about 1%, x along a and y in the plane of a and b). Hill's mean of those gives a bulk modulus of 66.0 GPa and a shear modulus of 13.8 GPa. These numbers may be far off, and don't count as results.", "The remaining notes are on the crystal's structure and ground state.", "The crystal's relaxation began in space group C2/c with 10 atoms in the primitive cell, and ended within 0.03 Å of the higher symmetry of space group I4_1/amd."]}, "run_times": {"this_property": ["r²SCAN relaxation in a fixed cell for the elastic constants, 8 runs (10 atoms, 5×5×5 k-mesh): from 8 s (3 steps) to 22 s (6 steps) on 16 vCPUs (AMD EPYC), summing to 2.1 min."]}}